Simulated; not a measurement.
{"formula": "CsK2Sb", "space_group": "Fm-3m", "property": "Seebeck coefficient against doping and temperature", "of": {"carriers": "electrons"}, "method": {"name": "Boltzmann equation at a constant relaxation time, on r²SCAN's bands with spin–orbit coupling and without rVV10", "program": "The DFT code and BoltzTraP2 26.3.1", "known_error": "In our only tests with gaps over 1 eV in r²SCAN, on three oxides and TiCoSb, whose gaps reach 2.2 eV, it fell short of all 14 measured coefficients, typically by a third."}, "notes": ["BoltzTraP2 interpolated the bands from 80 k-points that symmetry leaves distinct, and misses further points near the edges by about 1 meV.", "Each mass is that of one parabolic band with as many electrons and the same conductivity or Seebeck coefficient.", "While one sign of carrier conducts, the coefficient depends on how the relaxation time changes with energy, and not on its length. The second set of values has scattering in proportion to the density of states, which in doped crystals missed measurements by more, nearly always falling short, and sometimes had the wrong sign.", "The highest power factor is sought among the dopings of 10¹⁷ to 10²¹ per cm³ that give the coefficient the carriers' own sign, and leave the Fermi level within 0.5 eV of the gap.", "Doping only moves the Fermi level in the static crystal's bands, which is crude at 10²¹ per cm³. Phonon drag and polarons are left out, and whether the crystal can be so doped or so heated isn't calculated.", "The remaining notes are on the crystal's structure and ground state.", "The gap in r²SCAN+rVV10 is typically 20 to 30% too narrow, by our tests.", "With spin–orbit coupling a gap in r²SCAN+rVV10 is usually too narrow, so it needn't be nearer the real one than the gap without."], "caution": "Some of these results are doubtful; see the notes after them.", "structure": {"cell": {"a": 8.547}, "sites": [["Cs", "4a", 0, 0, 0], ["K", "8c", 0.25, 0.25, 0.25], ["Sb", "4b", 0.5, 0.5, 0.5]], "relaxed_in": "r²SCAN+rVV10", "starting_structure": "a calculated one from the Materials Project"}, "values": {"net_doping_per_cm3": [1e+18, 1e+19, 1e+20, 1e+21], "seebeck_coefficient_microvolt_per_K": {"300 K": [-472, -278, -112, -29], "600 K": [-567, -370, -184, -59], "900 K": [-624, -426, -235, -87]}, "seebeck_coefficient_with_scattering_by_density_of_states_microvolt_per_K": {"300 K": [-389, -210, -75, -11], "600 K": [-504, -310, -135, -26], "900 K": [-562, -366, -179, -42]}, "conductivity_over_relaxation_time_1e18_per_ohm_m_s": {"300 K": [0.085, 0.84, 7.9, 64], "600 K": [0.079, 0.79, 7.6, 63], "900 K": [0.074, 0.74, 7.2, 62]}, "undoped_seebeck_coefficient_microvolt_per_K": {"900 K": -602}, "undoped_seebeck_coefficient_with_scattering_by_density_of_states_microvolt_per_K": {"900 K": -893}, "undoped_conductivity_over_relaxation_time_1e18_per_ohm_m_s": {"900 K": 0.001}, "undoped_carriers_of_each_sign_per_cm3": {"900 K": 1.1e+16}, "fermi_level_above_the_conduction_band_bottom_eV": {"300 K": [-0.07, 0.0, 0.09, 0.37], "600 K": [-0.2, -0.08, 0.06, 0.36], "900 K": [-0.36, -0.18, 0.02, 0.35]}, "conductivity_mass_in_electron_masses": {"300 K": [0.33, 0.33, 0.35, 0.44], "600 K": [0.36, 0.36, 0.37, 0.45], "900 K": [0.38, 0.38, 0.39, 0.46]}, "seebeck_mass_in_electron_masses": {"300 K": [0.85, 0.86, 0.89, 0.98], "600 K": [0.89, 0.89, 0.9, 1.0], "900 K": [0.91, 0.92, 0.93, 1.0]}, "highest_power_factor_over_relaxation_time_1e10_W_per_m_K2_s": {"300 K": 10, "600 K": 28, "900 K": 50}, "doping_at_that_power_factor_per_cm3": {"300 K": 7e+19, "600 K": 2e+20, "900 K": 4e+20}, "seebeck_coefficient_at_that_power_factor_microvolt_per_K": {"300 K": -135, "600 K": -134, "900 K": -133}, "gap_of_these_bands_eV": 1.6}, "ground_state": {"method": "r²SCAN+rVV10", "program": "dft", "energy_above_hull_meV_per_atom": 0, "magnetic_order": "none"}, "notes_on_the_results": {"notes": ["The bands have a gap of 1.60 eV, against a gap of 1.75 eV without spin–orbit coupling.", "Within 0.3 eV of their bottom, the conduction bands have minima at Γ (one valley) and at X (3 valleys, 0.01 eV higher). Valleys with a barrier of under 15 meV between them count as one.", "The undoped values hang on the gap, and the coefficient above all on the assumption that electrons and holes have the same relaxation time. At 900 K they hold only for a perfect crystal, since a real one's defects can outnumber so few carriers. At 900 K the coefficient can be tens of μV/K off, since the sums count no state over 18 kT from the Fermi level. At 300 and 600 K the gap is too wide for the sums to give them."]}, "run_times": {"this_property": ["r²SCAN single point, 2 runs (4 atoms): 3 s (4×4×4 k-mesh) and 3 s (6×6×6 k-mesh) on 4 vCPUs (AMD EPYC).", "r²SCAN single point with band energies, 2 runs (4 atoms, 4×4×4 k-mesh): 3 s (bands at 11 k-points) and 4 s (bands at 32 k-points) on 4 vCPUs (AMD EPYC).", "r²SCAN+SOC single point with band energies, 4 runs (4 atoms, 4×4×4 k-mesh): from 7 s (bands at 2 k-points) to 19 s (bands at 49 k-points) on 4 vCPUs (AMD EPYC), summing to 50 s.", "BoltzTraP2, band interpolation and Boltzmann transport (4 atoms, 6 bands, 80 irreducible k-points): 6 s on 4 vCPUs (AMD EPYC).", "BoltzTraP2, band interpolation and search for valleys (4 atoms, 6 bands, 80 irreducible k-points): 6 s on 4 vCPUs (AMD EPYC).", "Together these used 5.0 vCPU-minutes."]}}